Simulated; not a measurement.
{"formula": "Gd3CoNi", "space_group": "C2/m", "property": "optical response and colour of a metal", "method": {"name": "r²SCAN", "program": "dft", "known_error": "In our tests on 21 metals, its reflectance near 633 nm missed the measured one by 4 percentage points in the median, but by 19 to 28 in copper, TiN and AuAl₂, and in an earlier test by 38 in VN."}, "notes": ["The spectrum is that of independent particles, without local fields or spin–orbit coupling. The free electrons' damping isn't calculated, but taken as 0.1 eV. The transitions between bands are smeared by 0.1 eV, and their lifetimes, which would smooth peaks and dips, are left out.", "A reflectance is a flat surface's at normal incidence, and the colour is that of its mirror reflection in daylight. They and ε are means over polarisations. The film is free-standing and has that mean ε, and the sunlight is AM1.5G. The sphere is far smaller than the wavelength, and a value for a range is a mean over photon energy.", "These are the figures of the magnetic order that is given, and can change much with that order. The plasma energy and colour can be far off if the moments are false. r²SCAN misplaces the f levels of Gd, so the transitions from or to them are unreliable.", "The lowest plasmon is taken as the first energy at which ε₁ rises through zero with an ε₂ under 2, or under 5 if that zero is sharp. The strongest peak of energy loss can lie far higher. Over 8 eV ε₁ often grazes zero, so the plasmon can be many eV wide, and another zero could have counted. Its energy hasn't been tested against measurement.", "The remaining notes are on the crystal's structure and ground state.", "r²SCAN puts the magnetic metals Cr, Fe and Co too low in energy beside many of their compounds, so one that has been made can seem unstable, most of all where that element is among its competing phases.", "r²SCAN can give a metal moments that are too large, or that the real one lacks, and can choose the wrong order."], "structure": {"cell": {"a": 13.343, "b": 3.763, "c": 9.741, "beta": 107.79}, "sites": [["Gd", "4i", 0.1016, 0, 0.1767], ["Gd", "4i", 0.3588, 0, 0.132], ["Gd", "4i", 0.3682, 0, 0.5059], ["Co", "4i", 0.2366, 0, 0.7255], ["Ni", "4i", 0.0395, 0, 0.6353]], "relaxed_in": "r²SCAN", "starting_structure": "a measured one from the Crystallography Open Database"}, "values": {"unscreened_plasma_energy_of_free_electrons_eV": 2.54, "least_unscreened_plasma_energy_over_polarisations_eV": 2.09, "polarisation_of_plasmon_and_onset": "in the direction in which the crystal conducts best", "lowest_plasmon_eV": 12.74, "interband_onset_eV": null, "reflectance_percent": {"450 nm": 50, "550 nm": 53, "633 nm": 54, "650 nm": 54}, "permittivity_at_633_nm": {"ε1": -1.1, "ε2": 18}, "interband_ε2": {"0.5 eV": 62, "0.75 eV": 42, "1 eV": 30, "1.25 eV": 28, "1.5 eV": 25, "2 eV": 18, "3 eV": 12, "5 eV": 5.9}, "plasmonic_quality_−ε1/ε2_at_633_nm": 0.06, "colour_CIELAB": {"L*": 78, "a*": 1, "b*": 2, "C*": 2}, "sunlight_absorbed_by_an_opaque_piece_percent": 44, "daylight_through_a_10_nm_film_percent": 26, "width_of_hyperbolic_range_eV": 0.0, "absorption_of_a_small_sphere_in_water_um2_per_um3": {"400 to 700 nm": 18, "700 to 1350 nm": 5.6}, "mean_interband_ε2_from_800_to_2500_nm": 35}, "ground_state": {"method": "r²SCAN", "program": "dft", "energy_above_hull_meV_per_atom": 19, "magnetic_order": "ferrimagnetic"}, "notes_on_the_results": {"notes": ["The free electrons' plasma energy is 2.54 eV (2.9 along b, 2.6 nearly perpendicular to the bc plane and 2.1 at 6° from c). The plasmon is given for light polarised in the direction in which the crystal conducts best. That polarisation's ε₁ first rises through zero at 1.23 eV, but with an ε₂ of 29 that is too damped to count as a plasmon. The lowest zero that is sharp, or has little loss, is the plasmon at 12.74 eV.", "For light polarised in the direction in which the crystal conducts best, the ε₂ of the transitions between bands is already over 1 at 0.3 eV, the lowest energy that is looked at, so no onset is given. A clear window, in which it stays under 1 just above the plasmon, is looked for only where the plasmon lies under 5 eV.", "At 633 nm, by axis, ε is −3.7 + 18i at 43° from a, −2.9 + 18i along b and 3.2 + 20i at 25° from c. Depending on the polarisation, the reflectance runs from 51 to 56%, a contrast of 5 points.", "The absorption of a small sphere of it in water has no strong, clear peak between 0.5 and 5 eV, but rises to 84 μm² per μm³ by 5 eV. The sphere's plasmon needs ε₁ near −3.5 and a small ε₂.", "From 0.47 eV to 2.30 eV, ε₁ is negative for one polarisation and positive for another. But to count as hyperbolic it has to be larger in size than ε₂ in both, and no such range is 0.05 eV wide. Within that stretch it comes nearest at 1.84 eV, where ε is −4.1 + 19i at 47° from a and 3.7 + 19i at 29° from c."]}, "run_times": {"this_property": ["r²SCAN single point with independent-particle optics (10 atoms, 400 k-points, 158 empty bands, spin-polarised): 2.7 h on 16 vCPUs (AMD EPYC)."]}}